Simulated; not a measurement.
{"formula": "Co4SnSb12", "space_group": "Im-3", "property": "relaxed structure and formation energy", "method": {"name": "r²SCAN", "program": "dft", "known_error": "On compounds other than oxides and halides in our tests, it missed measured formation enthalpies by 0.06 eV per atom and volumes by 1.6% on average. Its competing phases and elements may have used one too. Put on one zero, their energies agreed within 0.13 meV per atom in nine of ten, but about one magnetic run in fifty ended in another state."}, "notes": ["A learned potential took the relaxation's first steps, and DFT finished it. No distortion of lower symmetry was looked for, except any that an order of spins or orbitals brings, so the crystal may be unstable against one.", "The values with spin–orbit coupling rest on a further run, with no atom moved. All the others leave it out.", "The hull is built from a list of measured and predicted phases of these elements, in the same method. Most of those were relaxed by a learned potential and then loosely by DFT, which in a few left the potential's cell as it was.", "In our tests the cohesive energies of 22 transition metals missed by 0.4 eV per atom on average, and a compound carries its elements' errors in proportion.", "The states at the Fermi level are averaged over about 0.1 eV.", "Our list of phases has no other structure of this formula, so none was compared.", "r²SCAN puts the magnetic metals Cr, Fe and Co too low in energy beside many of their compounds, so one that has been made can seem unstable, most of all where that element is among its competing phases. In our tests, the formation energies of CoSb, Co₂P, Zr₂Co, HfCo₂, FeGe, FeSi and Cr₃Si lay about 0.1 to 0.2 eV per atom above measured ones, but those of Pt's alloys with Cr or Fe (CrPt₃, FePt, FePt₃ and Fe₃Pt) lay about as far below. r²SCAN puts grey tin, the reference for Sn, about 0.1 eV per atom too far below white tin, the metal (against the real difference in Mehl et al., arXiv:2010.07168). So a metal's formation energy can be about 0.1 eV too high for each Sn atom, as our fit to measured intermetallics also finds, with a wide scatter. That changes its energy above the hull only where elemental Sn is a competing phase."], "structure": {"cell": {"a": 9.137}, "sites": [["Co", "8c", 0.25, 0.25, 0.25], ["Sn", "2a", 0, 0, 0], ["Sb", "24g", 0, 0.1583, 0.3324]], "relaxed_in": "r²SCAN", "before_relaxation": {"source": "a calculated one from the Materials Project", "space_group": "Im-3", "cell": {"a": 9.198}, "sites": [["Co", "8c", 0.25, 0.25, 0.25], ["Sn", "2a", 0, 0, 0], ["Sb", "24g", 0, 0.1597, 0.3315]]}}, "values": {"formation_energy_eV_per_atom": -0.048, "energy_above_hull_meV_per_atom": 86, "cohesive_energy_eV_per_atom": 3.15, "band_gap_eV": 0.0, "states_at_fermi_level_per_eV_per_atom": 0.36, "unenhanced_sommerfeld_coefficient_mJ_per_K2_per_mol_of_atoms": 0.85, "density_g_per_cm3": 7.9, "volume_Å3_per_atom": 22.44, "magnetic_order": "none", "formation_energy_with_spin_orbit_eV_per_atom": -0.045, "band_gap_with_spin_orbit_eV": 0.0, "states_at_fermi_level_with_spin_orbit_per_eV_per_atom": 0.34, "dimensions_of_bonding": 3, "is_polar": false, "nearest_neighbours_Å": {"Co–Sb": 2.55, "Sn–Sb": 3.36}, "neighbours": {"Co": "6 Sb at 2.55 Å [octahedron, angles 86 to 94°]", "Sn": "12 Sb at 3.36 Å [distorted icosahedron]", "Sb": "2 Co at 2.55 Å (127° apart), 2 Sb at 2.89 and 3.06 Å and 1 Sn at 3.36 Å"}, "shortest_distances_of_other_pairs_Å": {"Co–Sn": 3.96}, "lowest_mixture_of_other_formulas": [{"formula": "CoSb3", "space_group": "Im-3", "share_of_atoms": 0.941, "formation_energy_eV_per_atom": -0.142, "structure_is_from": "the Materials Project"}, {"formula": "Sn", "share_of_atoms": 0.059}], "energy_above_that_mixture_meV_per_atom": 86}, "notes_on_the_results": {"notes": ["The formation energy is relative to ferromagnetic fcc Co (lower in r²SCAN than its usual form), grey Sn and rhombohedral Sb.", "The relaxed crystal is itself among the listed phases, one from the Materials Project, and the Materials Project or the COD lists a sample in its space group.", "No lower state came from starting with parallel or opposed spins."]}, "run_times": {"relaxation_and_ground_state": ["r²SCAN single point, 9 runs: from 9 s (17 atoms, 128 k-points, light settings) to 2.4 min (34 atoms, 54 k-points, spin-polarised, light settings) on 4 vCPUs, summing to 5.9 min.", "r²SCAN relaxation (17 atoms, 5×5×5 k-mesh, 5 steps): 26 s on 4 vCPUs (Intel Xeon Platinum 8488C).", "r²SCAN relaxation (17 atoms, 256 k-points, 3 steps): 20 s on 16 vCPUs (Intel Xeon).", "r²SCAN single point with band energies (17 atoms, 5×5×5 k-mesh, bands at 43 k-points): 21 s on 4 vCPUs (AMD EPYC 9R45).", "r²SCAN single point with density of states (17 atoms, 4×4×4 k-mesh, 8×8×8 k-mesh for the density of states): 23 s on 16 vCPUs (Intel Xeon).", "r²SCAN+SOC single point with density of states (17 atoms, 4×4×4 k-mesh, 8×8×8 k-mesh for the density of states): 19 s on 16 vCPUs (AMD EPYC).", "Together these used 43 vCPU-minutes."]}}